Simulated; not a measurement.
{"conductor": "RuSi (CsCl type)", "space_group": "Pm-3m (221)", "shape": "a free-standing wire along [100]", "atoms_in_the_bare_cut's_repeat": "Ru8Si8", "nominal_diameter_nm_at_r²SCAN's_lattice": 0.93, "series": ["The wires of RuSi (CsCl type) along [100]"], "about": "The ballistic conductance counts the channels that are open along the current, with the atoms at rest. It's the most that this perfect periodic structure could pass, with ideal contacts, and isn't a resistivity: a real line conducts far less once it's longer than a mean free path, and roughness can scatter its surface's states most.", "method": "Plane-wave PAW DFT in VASP, in r²SCAN, PBEsol, RPBE and PBEsol+SOC, at 450 eV, with the datasets Si and Ru_pv, about 11 Å of vacuum and no dipole correction. The structure is r²SCAN's, and in PBEsol and RPBE it's scaled evenly to that method's own bulk volume, without being relaxed again. PBEsol+SOC adds spin–orbit coupling to PBEsol's converged potential, without further self-consistency. The self-consistent run, which gives the work function, has a Gaussian smearing of 0.06 eV, and k-points that span 60 Å or more. In its fixed potential we took the bands and their slopes at 64 k-points in r²SCAN, on a mesh that is 3 times as fine near the Fermi level. Our own script then continued each level linearly across its cell of that mesh, found the chemical potential at 300 K, and averaged the number of open channels over the electrons' energies. The bulk's values are calculated likewise, along the same direction. The nominal diameter and cross-section are those of a cylinder that holds the conductor's atoms at the bulk's mean volume for an atom. The excess energy is at 0 K, over as much of the bulk crystal as its atoms make. 1 fΩ m² is 10⁻¹⁵ Ω m², and one quantum is 77.5 µS.", "structure_found_by": "Of the round cuts of about this diameter through the crystal, we took the one that breaks the fewest bonds for its girth and keeps near the formula, by a count of bonds and not by DFT. It keeps r²SCAN's bulk lattice along its axis, in the shortest repeat. PBEsol relaxed all its atoms, both as cut and from a shaken start with no symmetry. The shaken one ended no lower, to within 6 meV, so r²SCAN then relaxed the other. Longer repeats and other packings weren't searched, so it needn't be the lowest form, and a real wire might reconstruct or break up. r²SCAN's relaxation has 0.1 eV of smearing, and k-points that span 80 Å or more. With those it also tried a start with parallel moments and one with mixed signs. The cell is 0.007 eV lower with moments, so it was relaxed again with them, and the other methods start from those. Each method's final run also started from larger moments, whose state is taken, with no further relaxation, if it's over 3 meV lower. r²SCAN was also searched again with its final run's settings, from parallel and mixed moments, and the lowest settled state is taken if it's over 3 meV lower, in that method alone and with no further relaxation. Another magnetic order may be lower still.", "tests": "Our sums gave free electrons' exact conductance within 1% in one, two and three dimensions, but they can miscount at a node or a small gap, usually upwards, unless the mesh there is very fine. Several metals' bulk conductances are within about 1% of those that a second code, our DFT code, gave by another method, and CoSi's and CuAl2's within 3%. A finer mesh moved most tested bulks' by at most about 1%. In six wires, of Cu, Ru, Mo, NiAl, CoSi and NbAs, a cutoff of 600 eV, 5 Å more vacuum or denser k-points in the self-consistent run moved r²SCAN's conductance by at most 1.3%, its excess energy by 0.2% and its work function by 0.09 eV (2%). Two other settings matter more. ", "lab_check": "The conductance hasn't been checked against measurements. The work functions missed our check, on 24 clean faces of ten elements, in films of 1.5 nm or more, against Derry, Kern and Worth's recommended values (as arXiv:1902.07811 quotes them). On average r²SCAN's were 0.28 eV (5.9%) off, PBEsol's 0.20 eV (4.2%) and RPBE's 0.41 eV (8.7%), mostly too low, where our mark was 5%. Their changes between faces were 38 to 43% off, against a mark of 35%, though about 89% had the right sign.", "doubts": ["Some of these results are doubtful; see the notes after them."], "results": {"r²SCAN": {"ballistic_conductance_along": {"[100]": {"in_quanta_of_2e2_over_h": 7.12, "per_area_of_the_cross_section_per_fOhm_m2": 0.811, "the_bulk's_per_fOhm_m2": 0.433, "over_the_bulk's": 1.87, "quanta_with_the_chemical_potential_shifted_by_eV": {"-0.2": 8.26, "-0.1": 8.42, "+0.1": 5.94, "+0.2": 5.97}, "percent_in_the_up_spin": 41, "conductivity_over_the_bulk's_if_all_states_had_one_lifetime": 0.933}}, "density_of_states_at_the_chemical_potential_per_eV_and_atom_of_the_conductor": 0.525, "the_bulk's_density_of_states": 0.118, "work_function_eV": 4.52, "excess_energy_eV_per_atom": 0.747, "excess_energy_per_nominal_surface_J_m2": 2.25, "moments_in_the_atoms'_spheres_muB": {"least": 0.0, "most": 0.13, "sum": 0.66}}, "PBEsol": {"lengths_scaled_by": 0.9982, "ballistic_conductance_along": {"[100]": {"in_quanta_of_2e2_over_h": 7.62, "per_area_of_the_cross_section_per_fOhm_m2": 0.871, "the_bulk's_per_fOhm_m2": 0.455, "over_the_bulk's": 1.92, "quanta_with_the_chemical_potential_shifted_by_eV": {"-0.2": 8.26, "-0.1": 8.54, "+0.1": 5.64, "+0.2": 6.0}, "conductivity_over_the_bulk's_if_all_states_had_one_lifetime": 0.802}}, "density_of_states_at_the_chemical_potential_per_eV_and_atom_of_the_conductor": 0.792, "the_bulk's_density_of_states": 0.129, "work_function_eV": 4.57, "excess_energy_eV_per_atom": 0.822, "excess_energy_per_nominal_surface_J_m2": 2.48, "moments_in_the_atoms'_spheres_muB": "none"}, "RPBE": {"lengths_scaled_by": 1.011, "ballistic_conductance_along": {"[100]": {"in_quanta_of_2e2_over_h": 7.45, "per_area_of_the_cross_section_per_fOhm_m2": 0.83, "the_bulk's_per_fOhm_m2": 0.444, "over_the_bulk's": 1.87, "quanta_with_the_chemical_potential_shifted_by_eV": {"-0.2": 7.95, "-0.1": 8.81, "+0.1": 5.43, "+0.2": 6.47}, "conductivity_over_the_bulk's_if_all_states_had_one_lifetime": 0.802}}, "density_of_states_at_the_chemical_potential_per_eV_and_atom_of_the_conductor": 0.802, "the_bulk's_density_of_states": 0.135, "work_function_eV": 4.4, "excess_energy_eV_per_atom": 0.646, "excess_energy_per_nominal_surface_J_m2": 1.9, "moments_in_the_atoms'_spheres_muB": "none"}, "PBEsol+SOC": {"lengths_scaled_by": 0.9982, "ballistic_conductance_along": {"[100]": {"in_quanta_of_2e2_over_h": 7.47, "per_area_of_the_cross_section_per_fOhm_m2": 0.854, "the_bulk's_per_fOhm_m2": 0.439, "over_the_bulk's": 1.95, "quanta_with_the_chemical_potential_shifted_by_eV": {"-0.2": 7.82, "-0.1": 8.06, "+0.1": 5.63, "+0.2": 6.1}, "conductivity_over_the_bulk's_if_all_states_had_one_lifetime": 0.805}}, "density_of_states_at_the_chemical_potential_per_eV_and_atom_of_the_conductor": 0.804, "the_bulk's_density_of_states": 0.129}}, "agreement_on_the_conductance_per_area": {"[100]": {"range_across_methods_as_percent_of_their_mean": 7, "it_is": "above the bulk's in every method"}}, "inside_the_wire": {"about": "In r²SCAN. The shares of the conductance along [100] weigh each state by its projections on the atoms' spheres, which favour d orbitals.", "a_bond_joins_atoms_of_the_ideal_cut_within_A": 3.03, "percent_of_the_bulk's_bonds_lost": 27, "mean_change_in_a_bond's_length_percent": -1.8, "widest_distance_across_between_nuclei_A": 8.4, "percent_of_atoms_that_lost_a_bond": 75, "percent_of_the_conductance_on_those": 79}, "structure_in_r²SCAN": {"repeat_A": [[2.9158, 0.0, 0.0]], "currents'_directions": {"[100]": [1.0, 0.0, 0.0]}, "atoms_A": [["Ru", 0.0, 4.925, 7.143], ["Si", 1.458, 6.391, 8.53], ["Si", 1.458, 3.459, 8.53], ["Ru", 0.0, 4.925, 9.917], ["Si", 1.458, 6.357, 5.584], ["Si", 1.458, 3.493, 5.584], ["Ru", 0.0, 7.731, 7.048], ["Ru", 0.0, 2.119, 7.048], ["Ru", 0.0, 7.731, 10.013], ["Ru", 0.0, 2.119, 10.013], ["Si", 1.458, 6.357, 11.477], ["Si", 1.458, 3.493, 11.477], ["Ru", 0.0, 4.925, 4.351], ["Si", 1.458, 8.988, 8.53], ["Si", 1.458, 0.862, 8.53], ["Ru", 0.0, 4.925, 12.709]], "their_moments_muB": [0.01, 0.0, 0.0, 0.01, 0.0, 0.0, 0.12, 0.12, 0.12, 0.12, 0.0, 0.0, 0.05, 0.0, 0.0, 0.05]}, "notes_on_the_results": {"doubts": ["It has moments in r²SCAN, unlike the bulk in these runs. r²SCAN tends to overestimate a metal's moments, so they may be too large or spurious.", "The methods differ by over half on the largest moment, which is part of their spread.", "Its moments gain only 7 meV, on few k-points, and weren't checked on denser ones, which removed some such gains in other wires."]}, "run_times": ["r²SCAN relaxation of a bulk crystal, in VASP, 2 runs (2 atoms): 12 to 34 s each on 16 vCPUs (AMD EPYC).", "r²SCAN bands of a bulk crystal, in VASP (2 atoms): 191 s on 16 vCPUs (AMD EPYC).", "PBEsol relaxation of a bulk crystal, in VASP, 2 runs (2 atoms): 7 to 14 s each on 16 vCPUs (Intel Xeon).", "PBEsol bands of a bulk crystal, in VASP (2 atoms): 105 s on 16 vCPUs (Intel Xeon).", "RPBE relaxation of a bulk crystal, in VASP, 2 runs (2 atoms): 9 to 11 s each on 16 vCPUs (AMD EPYC).", "RPBE bands of a bulk crystal, in VASP (2 atoms): 84 s on 16 vCPUs (Intel Xeon).", "PBEsol bands with spin–orbit coupling of a bulk crystal, in VASP (2 atoms): 659 s on 16 vCPUs (AMD EPYC).", "PBEsol relaxation of a wire, in VASP, 2 runs (16 atoms): 125 to 231 s each on 32 vCPUs (AMD EPYC, Intel Xeon).", "r²SCAN relaxation of a wire, in VASP, 2 runs (16 atoms): 291 to 302 s each on 32 vCPUs (AMD EPYC, Intel Xeon).", "r²SCAN single point of a wire, in VASP, 5 runs (16 atoms): 340 to 515 s each on 32 vCPUs (AMD EPYC).", "r²SCAN bands of a wire, in VASP (16 atoms): 1,828 s on 32 vCPUs (AMD EPYC).", "r²SCAN single point of a bulk crystal, in VASP (2 atoms): 83 s on 16 vCPUs (AMD EPYC).", "PBEsol bands of a wire, in VASP (16 atoms): 1,125 s on 32 vCPUs (AMD EPYC).", "PBEsol single point of a wire, in VASP (16 atoms): 118 s on 32 vCPUs (AMD EPYC).", "PBEsol single point of a bulk crystal, in VASP (2 atoms): 15 s on 16 vCPUs (AMD EPYC).", "RPBE bands of a wire, in VASP (16 atoms): 677 s on 32 vCPUs (AMD EPYC).", "RPBE single point of a wire, in VASP (16 atoms): 166 s on 32 vCPUs (AMD EPYC).", "RPBE single point of a bulk crystal, in VASP (2 atoms): 18 s on 16 vCPUs (AMD EPYC).", "PBEsol bands with spin–orbit coupling of a wire, in VASP (16 atoms): 1,895 s on 32 vCPUs (Intel Xeon)."]}